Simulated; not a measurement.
{"formula": "MgGeS3", "space_group": "C2/m", "property": "relaxed structure and formation energy", "method": {"name": "r²SCAN+rVV10", "program": "dft", "known_error": "On layered crystals in our tests, it missed measured formation enthalpies by 0.08 eV per atom and volumes by 1.9% on average. Its competing phases and elements may have used any of our builds. Put on one zero, their energies agreed within 0.13 meV per atom in nine of ten, but about one magnetic run in fifty ended in another state."}, "notes": ["The hull is built from a list of measured and predicted phases of these elements, in the same method. Most of those were relaxed by a learned potential and then loosely by DFT, which in a few left the potential's cell as it was.", "A label such as S1 counts that element's sites, in the structure's order.", "The formation energy is relative to hcp Mg, diamond Ge and orthorhombic S₈.", "Our list of phases has no other structure of this formula, so none was compared.", "The gap in r²SCAN+rVV10 is typically 20 to 30% too narrow, by our tests."], "structure": {"cell": {"a": 12.422, "b": 3.57, "c": 9.916, "beta": 93.73}, "sites": [["Mg", "4i", 0.1449, 0, 0.3993], ["Ge", "4i", 0.421, 0, 0.213], ["S", "4i", 0.1427, 0, 0.9057], ["S", "4i", 0.3498, 0, 0.4159], ["S", "4i", 0.4029, 0, 0.767]], "relaxed_in": "r²SCAN+rVV10", "before_relaxation": {"source": "a calculated one from the Alexandria database", "space_group": "C2/m", "cell": {"a": 12.719, "b": 3.596, "c": 10.833, "beta": 94.01}, "sites": [["Mg", "4i", 0.1446, 0, 0.4068], ["Ge", "4i", 0.4188, 0, 0.2358], ["S", "4i", 0.1441, 0, 0.8747], ["S", "4i", 0.3464, 0, 0.4221], ["S", "4i", 0.4073, 0, 0.7455]]}}, "values": {"formation_energy_eV_per_atom": -0.859, "energy_above_hull_meV_per_atom": 88, "cohesive_energy_eV_per_atom": 3.88, "band_gap_eV": 1.99, "gap_is_direct": false, "least_direct_gap_eV": 2.08, "density_g_per_cm3": 2.92, "volume_Å3_per_atom": 21.94, "magnetic_order": "none", "dimensions_of_bonding": 2, "is_polar": false, "nearest_neighbours_Å": {"Ge–S": 2.18, "Mg–S": 2.48}, "neighbours": {"Mg": "5 S (2 at 2.48, 1 at 2.54 and 2 at 2.56 Å) [MgS₅ square pyramid]", "Ge": "4 S (1 at 2.18 and 3 at 2.25 Å) [GeS₄ tetrahedron, angles 105 to 112°]", "S1": "2 Ge at 2.25 Å (105° apart)", "S2": "1 Ge at 2.25 Å and 3 Mg (1 at 2.54 and 2 at 2.56 Å)", "S3": "1 Ge at 2.18 Å and 2 Mg at 2.48 Å"}, "shortest_distances_of_other_pairs_Å": {"Mg–Mg": 3.57, "Ge–Ge": 3.57, "Mg–Ge": 3.7}, "lowest_mixture_of_other_formulas": [{"formula": "Mg2GeS4", "space_group": "Pnma", "share_of_atoms": 0.7, "formation_energy_eV_per_atom": -1.181, "structure_is_from": "the Materials Project"}, {"formula": "GeS2", "space_group": "I-42d", "share_of_atoms": 0.3, "formation_energy_eV_per_atom": -0.399, "structure_is_from": "the Materials Project"}], "energy_above_that_mixture_meV_per_atom": 88}, "notes_on_the_results": {"notes": ["DFT reaches this structure both by itself and after a learned potential has taken the relaxation's first steps. No distortion of lower symmetry was looked for, except any that an order of spins or orbitals brings, so the crystal may be unstable against one.", "Through its 5 S, Mg shares edges with 4 Mg, and corners with 5 Ge. Through its 4 S, Ge shares corners with 5 Mg and 2 Ge (Ge–S–Ge 105°).", "The strongest bonds, judged by their lengths, form layers, and the shortest contact between those is S–S at 3.63 Å.", "No moments survive from a start with parallel spins.", "The band gap is indirect, from a point near k = (1, 0.13, 0) to the zone-boundary point k = (1, 0, −0.5). The least direct gap lies at the zone-boundary point k = (1, 0, −0.5). Here k is in the reciprocal axes of the conventional cell."]}, "run_times": {"relaxation_and_ground_state": ["The learned potential PET-MAD, first guess at the structure, which DFT may not use (10 atoms): 10 s on 4 vCPUs (AMD EPYC).", "r²SCAN+rVV10 single point, 2 runs (10 atoms, spin-polarised): 11 s (60 k-points) and 14 s (40 k-points) on 4 vCPUs (AMD EPYC).", "r²SCAN+rVV10 relaxation, 2 runs (10 atoms): 8 s (180 k-points, 2 steps) and 10 s (60 k-points, 9 steps) on 16 vCPUs (AMD EPYC).", "r²SCAN+rVV10 relaxation, 2 runs (10 atoms): 6 s (36 k-points, 2 steps) and 13 s (24 k-points, 7 steps) on 4 vCPUs (AMD EPYC).", "r²SCAN+rVV10 single point with band energies (10 atoms, 60 k-points, bands at 107 k-points): 6 s on 16 vCPUs (AMD EPYC).", "r²SCAN+rVV10 single point with band energies (10 atoms, 60 k-points, bands at 25 k-points): 9 s on 4 vCPUs (AMD EPYC).", "Together these used 11 vCPU-minutes."]}}